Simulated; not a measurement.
{"formula": "KHoMo2O8", "space_group": "Pbcn", "property": "effective masses", "method": {"name": "r²SCAN without spin–orbit coupling or phonons, as the bare bands' conductivity masses, averaged over each edge's carriers at 300 K", "program": "Our DFT code and BoltzTraP2 26.3.1"}, "notes": ["A carrier's mass is the harmonic mean over directions.", "The distance to the next band is the least at one k-point, among the states within 0.1 eV of the edge.", "Real 4f levels, which are left out, can lie within the gap, and then take the place of a band edge.", "Values are capped at 50 mₑ. A heavier mass is only rough, and the interpolation's noise can make it far too light.", "The remaining notes are on the crystal's structure and ground state.", "Ho is calculated as trivalent, with its 4f electrons held in the core, so their moment and levels are left out. Its PAW file is pslibrary's, regenerated with an added f projector that was set by agreement with VASP.", "The gap in r²SCAN is usually too narrow, but the 4f levels that are left out, above all Pr's and Tb's, can really lie inside a wide gap, and make the real one narrower still."], "caution": "Some of these results are doubtful; see the notes after them.", "values": {"electron_mass_mₑ": 4.1, "electron_masses_by_direction_mₑ": {"along c": 2.5, "along a": 3.4, "along b": 19}, "electron_density_of_states_mass_mₑ": 4.0, "effective_density_of_conduction_states_at_300_K_per_cm3": 2e+20, "conduction_bottom_at": "Γ", "distance_to_the_next_conduction_band_eV": 0.0, "hole_mass_mₑ": 3.7, "hole_masses_by_direction_mₑ": {"along c": 2.2, "along a": 2.8, "along b": "over 50"}, "hole_density_of_states_mass_mₑ": 6.8, "effective_density_of_valence_states_at_300_K_per_cm3": 4.4e+20, "valence_top_at": "Γ", "distance_to_the_next_valence_band_eV": 0.0}, "structure": {"cell": {"a": 5.051, "b": 18.517, "c": 7.89}, "sites": [["K", "4c", 0, 0.2258, 0.25], ["Ho", "4c", 0, 0.996, 0.25], ["Mo", "8d", 0.0206, 0.3997, 0.5102], ["O", "8d", 0.1065, 0.3134, 0.9839], ["O", "8d", 0.233, 0.403, 0.3325], ["O", "8d", 0.2414, 0.4073, 0.6863], ["O", "8d", 0.2486, 0.0342, 0.503]], "relaxed_in": "r²SCAN", "starting_structure": "a measured one from the Crystallography Open Database"}, "ground_state": {"method": "r²SCAN", "program": "our DFT code", "energy_above_hull_meV_per_atom": 0, "magnetic_order_without_4f_moments": "none"}, "notes_on_the_results": {"notes": ["Holes, whose edge lies at Γ: 2.19 mₑ along c, 2.80 along a and 410 along b, with a harmonic mean of 3.67. Their density-of-states mass, with all bands and valleys, is 6.76 mₑ. At the edge's own wavevector, the next band lies 0.01 eV lower. Among the states within 0.1 eV of the edge, that vertical distance falls to zero."], "on_the_method": {"known_error": "We have no test on bands as narrow as its electrons' and holes', whose masses depend strongly on the functional, and whose real carriers often hop as small polarons."}}, "run_times": {"this_property": ["Our DFT code, r²SCAN single point with band energies, 5 runs (48 atoms, 18 k-points): from 23 s (bands at 24 k-points) to 3.1 min (bands at 320 k-points) on 16 vCPUs (AMD EPYC), summing to 9.6 min.", "BoltzTraP2, band interpolation and Boltzmann transport (48 atoms, 26 bands, 307 irreducible k-points): 6 s on 4 vCPUs (AMD EPYC).", "Together these used 2.6 vCPU-hours."]}}